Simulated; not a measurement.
{"formula": "Sc12AgAl3", "space_group": "P4/mmm", "property": "magnetic ground state among collinear orders", "method": {"name": "r²SCAN", "program": "dft", "known_error": "On metals with no moment on V to Ni or in an f shell in our tests, it told rightly whether a magnet has a net moment or is an antiferromagnet in 4 of 7, gave moments to 7 of 18 that have no magnetic order, and made weak magnets' moments several times too large. Its competing phases and elements may have used any of our builds. Put on one zero, their energies agreed within 0.13 meV per atom in nine of ten, but about one magnetic run in fifty ended in another state."}, "notes": ["The moments are spins alone, and a site's is that within a sphere whose radius is about 0.4 of its atom's shortest bond.", "A label such as Sc1 counts that element's sites, in the structure's order.", "The polarisation is averaged over about 0.1 eV.", "r²SCAN can give a metal moments that are too large, or that the real one lacks, and can choose the wrong order."], "caution": "Some of these results are doubtful; see the notes after them.", "structure": {"cell": {"a": 4.429, "c": 17.876}, "sites": [["Sc", "1a", 0, 0, 0], ["Sc", "1b", 0, 0, 0.5], ["Sc", "2g", 0, 0, 0.2501], ["Sc", "4i", 0, 0.5, 0.1272], ["Sc", "4i", 0, 0.5, 0.3757], ["Ag", "1c", 0.5, 0.5, 0], ["Al", "1d", 0.5, 0.5, 0.5], ["Al", "2h", 0.5, 0.5, 0.2503]], "relaxed_in": "r²SCAN", "starting_structure": "a calculated one from the Alexandria database"}, "values": {"magnetic_order": "ferromagnetic", "kind_of_order_is_decided_in_this_method": true, "net_moment_μB_per_formula_unit": 6.71, "magnetisation_T": 0.22, "site_moments_μB": {"Sc1": 0.28, "Sc2": 0.45, "Sc3": 0.44, "Sc4": 0.41, "Sc5": 0.41, "Al1": -0.06, "Al2": -0.05}, "spin_polarisation_at_fermi_level_percent": 56, "list_of_orders": [{"order": "parallel spins", "energy_meV_per_magnetic_atom": 0}, {"order": "spins opposed in none of the Sc4–Sc4 pairs at 3.13 Å, all of the Sc1–Sc4 pairs at 3.17 Å and all of the Sc2–Sc3 pairs at 4.47 Å (0.2 to 0.5 μB on only 2/3 of the Sc)", "energy_meV_per_magnetic_atom": 5.2}, {"order": "spins opposed in none of the Sc4–Sc4 pairs at 3.13 Å, none of the Sc1–Sc4 pairs at 3.17 Å and all of the Sc2–Sc3 pairs at 4.47 Å (0.3 to 0.5 μB on only 2/3 of the Sc)", "energy_meV_per_magnetic_atom": 6.3}]}, "ground_state": {"method": "r²SCAN", "program": "dft", "energy_above_hull_meV_per_atom": 56}, "notes_on_the_results": {"notes": ["By their coarse meshes of k-points, the list's energies can be several meV off.", "This is the lowest state found from 33 collinear starts. The list's distances and energies, per Sc, are from rougher runs with fewer k-points, on the structure relaxed from parallel spins. With the two compared states relaxed and with the full k-points, the best other state (spins opposed in none of the Sc4–Sc4 pairs at 3.13 Å, all of Sc3–Sc5 at 3.15 Å, all of Sc1–Sc4 at 3.17 Å, none of Sc5–Sc5 at 4.45 Å and all of Sc2–Sc3 at 4.47 Å) lies 4.2 meV per Sc higher. The list leaves out further states, from +24 up."]}}